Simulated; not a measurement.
{"subject": "β-Ga₂O₃ with Tl on 8.33% of the Ga sites (3.2×10²¹ cm⁻³)", "series": ["Dopants on 8.33% of the Ga sites of β-Ga₂O₃ (3.2×10²¹ cm⁻³)", "Tl on Ga in β-Ga₂O₃"], "host": {"name": "β-Ga₂O₃", "space_group": "C2/m", "conventional_vectors_ang": {"a": [12.256, 0.0, 0.005], "b": [0.0, 3.04, 0.0], "c": [-1.389, 0.0, 5.641]}, "about": "Its lattice was relaxed beforehand in our DFT code, with r²SCAN.", "conduction_edge_at": "Γ", "valence_edge_at": "a point 0.70 Å⁻¹ from Γ"}, "cell": {"about": "One neutral dopant in a periodic cell with the undoped lattice, so the dopants form an ordered array, all of them substitutional, with no pairs, clusters or compensating defects. It doesn't show whether so much can be dissolved, or how much of it would be active in a real sample. In particular, one neutral dopant can't form a negative DX centre by taking another's electron.", "formula": "Ga11O18Tl", "nearest_dopants_apart_ang": 5.8, "vectors_ang": [[-1.389, 0.0, 5.641], [6.128, 4.56, 0.002], [-6.128, 4.56, -0.002]]}, "structure": {"method": "r²SCAN in VASP 6.6.1 (our patched build), on a k-mesh of 4×4×4, shifted off Γ, with our own optimiser. PBEsol first relaxed 12 starts with no symmetry in a cell of 60 atoms: the dopant on each of the 2 distinct sites, and on the best one or two, with its neighbours moved out or in, with a bond broken in either of two ways, and shaken. r²SCAN then relaxed the lowest few there, each with the symmetry that it nearly had, and the best once more with no symmetry and a bond stretched. The lowest, and up to three others that might be lower at this concentration, were then relaxed in this cell. A form with less symmetry is taken only if it's lower by about 0.03 eV. In r²SCAN, a dopant whose valence differs from the replaced atom's began with a moment, and unless one is given lost it, or was lower without it. A hybrid's own relaxation, which wasn't run, might trap a carrier that this leaves free.", "site": "Ga 4i, beside 6 O", "point_group": "m", "keeps_the_site's_symmetry": true, "dopant's_move_ang": 0.2, "bonds_ang": ["O 2.122", "O 2.144", "O 2.144", "O 2.238", "O 2.294", "O 2.294"], "the_replaced_atom's_bonds_ang": ["O 1.938", "O 1.945", "O 1.945", "O 2.012", "O 2.073", "O 2.073"], "atoms_near_the_dopant_ang": ["Tl 0.000 0.000 0.000", "O 2.120 0.000 0.097", "O -0.547 1.770 1.080", "O -0.546 -1.770 1.080", "O -2.025 0.000 -0.952", "O 0.142 1.635 -1.602", "O 0.142 -1.635 -1.602"], "other_forms": [{"energy_over_it_eV": 0.46, "site": "Ga 4i, beside 4 O", "point_group": "m", "keeps_the_site's_symmetry": true, "dopant's_move_ang": 0.06, "bonds_ang": ["O 2.027", "O 2.060", "O 2.060", "O 2.077"]}]}, "lattice_strain": {"method": "r²SCAN in VASP 6.6.1 (our patched build): the doped cell's stress, less the undoped cell's and corrected for the plane waves' cutoff and the forces left on its atoms, over the host's stiffness. This is the strain that would free the cell, to first order, averaged over the dopant's orientations. It includes the free carriers' own effect. The bands below are at the undoped lattice, and the gap's further change is the undoped host's under this strain, in r²SCAN.", "known_error": "Against measured lattices, for 17 dopants in Si, Ge, diamond, GaAs, GaSb and two oxides, the median error in the strain over the dopants' density was 0.25 Å³, or 9%, with every sign right, which passed our check. In those oxides, Nb's in SrTiO₃ was 1% too large, and Sn's in In₂O₃ 37% too small. It has no layered host.", "mean_linear_strain_percent": 1.227, "by_axis_percent": {"along a": 1.146, "along b": 1.733, "normal to a and b": 0.803}, "linear_strain_over_the_dopants'_density_ang3": 3.87, "gap's_further_change_eV": -0.291}, "bands": {"method": "Each method is a self-consistent run in VASP 6.6.1 (our patched build) on the structure above, with a Gaussian smearing of 0.08 eV and no spin–orbit coupling. Our own script unfolds its orbitals by projecting them on the host's Bloch states. A doped cell's band edge is where most of the weight of the host's edge state has gone, so the dopant's own states may lie in the gap beyond it. Where the dopant splits degenerate states, an edge or valley is the mean of those that fold onto one k-point of the cell. Changes are from the same cell with no dopant, and an edge's own shift is against the mean potential at the cores of the host's atoms beyond the dopant's neighbours. A share on an atom is that of the weight within all the atoms' spheres. Carriers count as free where over half of their orbital (or 35%, if that gives a whole number of them) lies on the host's few states nearest the edge, or nearly all on its nearest dozen, and the edge itself holds some. Two filled orbitals that share one such state evenly count as one. The plane waves reach 430 eV, with the PAW files Ga_d_GW, O_GW and Tl_d_GW. The array folds host states near the conduction edge onto each other, and the dopant's self-consistent potential mixes them. The scattering potential is the root-mean-square matrix element between those that first become nearly level, about 1.74 eV from the edge and 0.87 Å⁻¹ apart, times the cell's volume. Where a second band is nearly level at the same wavevector, the mean includes the element with it too, which may be zero by symmetry. In the Born approximation the rate of scattering between them goes as its square. It isn't a mobility, and says nothing of scattering between other states. It's left out where the dopant mixes them strongly with further levels. Levels are from the doped cell's valence edge, and their ranges are over the k-points that were run. The dopant's own are the states with over a quarter of their weight on it, within the energies that were looked at.", "known_error": "For 11 isovalent dopants in tetrahedral hosts and In₂O₃, HSE06's change of gap, with the lattice free, always had the measured sign, and a median error of 0.02 eV, or 18% (15 to 34% in the meta-GGAs). It missed our check on the differences between one host's dopants. In our tests on F in ZnO and Al in Si, a cutoff of 620 eV with finer grids moved the meta-GGAs' change of gap, Fermi level and mass by at most 1%. For Al in 54 atoms of Si, a finer k-mesh moved HSE06's by 3%, 1% and under 1%. The array's shape matters. For 147 dopants in two shapes of cell, scaled to one concentration, r²SCAN's change of gap differed by a median of 0.012 eV (28% of it), and for one in ten by over 0.04 eV, or more than its own size. ", "HSE06, a screened hybrid": {"k_mesh": "3×3×3, through Γ", "spin": "It was run without spin.", "outcome": "It gives no free carriers.", "undoped_gap_eV": 4.151, "gap_change_eV": -0.326, "conduction_edge": {"shift_eV": -0.315, "weight_kept_percent": 93, "on_the_dopant_percent": 16.0}, "valence_edge": {"shift_eV": 0.011, "weight_kept_percent": 70, "on_the_dopant_percent": 2.9, "split_between": [{"shift_eV": -0.269, "weight_percent": 17}, {"shift_eV": 0.011, "weight_percent": 70}]}, "gap_between_the_cell's_filled_and_empty_bands_at_the_k_points_run_eV": 3.791, "conduction_band_at_the_level_that_one_electron_for_each_dopant_would_reach": {"slope_over_the_undoped_band's": 0.83, "with_only_the_seven_nearest_put_down_to_the_array": 0.8, "with_the_array's_own_slowing": 0.66, "weight_kept_percent": 61, "on_the_dopant_percent": 33.0, "mostly_in_its_shell": "s", "on_the_replaced_atom_when_undoped_percent": 4.1}, "scattering_potential_for_electrons_eV_ang3": 120.0, "dopant's_own_levels": [{"shell": "s", "range_at_its_few_k_points_eV": [5.37, 5.79], "on_the_dopant_percent": 39}], "energies_looked_at_eV": [-1.0, 7.3], "notes": ["Its k-mesh is too coarse to give a wide band's mean level or filling, and may part one such band into several entries."]}, "r²SCAN, a meta-GGA": {"k_mesh": "6×6×6, shifted off Γ", "spin": "It was run without spin.", "outcome": "It gives no free carriers.", "undoped_gap_eV": 2.965, "gap_change_eV": -0.283, "conduction_edge": {"shift_eV": -0.29, "weight_kept_percent": 94, "on_the_dopant_percent": 16.0}, "valence_edge": {"shift_eV": -0.007, "weight_kept_percent": 77, "on_the_dopant_percent": 2.1, "split_between": [{"shift_eV": -0.291, "weight_percent": 11}, {"shift_eV": -0.007, "weight_percent": 77}]}, "gap_between_the_cell's_filled_and_empty_bands_at_the_k_points_run_eV": 2.678, "conduction_band_at_the_level_that_one_electron_for_each_dopant_would_reach": {"slope_over_the_undoped_band's": 0.81, "with_only_the_seven_nearest_put_down_to_the_array": 0.78, "with_the_array's_own_slowing": 0.64, "weight_kept_percent": 59, "on_the_dopant_percent": 32.0, "mostly_in_its_shell": "s", "on_the_replaced_atom_when_undoped_percent": 4.0}, "scattering_potential_for_electrons_eV_ang3": 120.0, "dopant's_own_levels": [{"shell": "s", "lies": "in the conduction band", "mean_eV": 4.39, "range_eV": [3.88, 4.68], "filled_percent": 0, "on_the_dopant_percent": 38}], "energies_looked_at_eV": [-1.1, 6.2]}, "TASK, a meta-GGA made for band gaps": {"k_mesh": "6×6×6, shifted off Γ", "spin": "It was run without spin.", "outcome": "It gives no free carriers.", "undoped_gap_eV": 4.06, "gap_change_eV": -0.494, "conduction_edge": {"shift_eV": -0.495, "weight_kept_percent": 88, "on_the_dopant_percent": 23.0, "split_between": [{"shift_eV": -0.495, "weight_percent": 88}, {"shift_eV": 1.865, "weight_percent": 10}]}, "valence_edge": {"shift_eV": 0.0, "weight_kept_percent": 74, "on_the_dopant_percent": 2.5, "split_between": [{"shift_eV": -0.281, "weight_percent": 13}, {"shift_eV": 0.0, "weight_percent": 74}]}, "gap_between_the_cell's_filled_and_empty_bands_at_the_k_points_run_eV": 3.556, "dopant's_own_levels": [{"shell": "s", "lies": "in the conduction band", "mean_eV": 4.83, "range_eV": [4.01, 5.15], "filled_percent": 0, "on_the_dopant_percent": 43}], "energies_looked_at_eV": [-1.1, 7.1]}, "LAK, a meta-GGA made for gaps and bonding": {"k_mesh": "6×6×6, shifted off Γ", "spin": "It was run without spin.", "outcome": "It gives no free carriers.", "undoped_gap_eV": 3.246, "gap_change_eV": -0.299, "conduction_edge": {"shift_eV": -0.308, "weight_kept_percent": 93, "on_the_dopant_percent": 17.0}, "valence_edge": {"shift_eV": -0.008, "weight_kept_percent": 77, "on_the_dopant_percent": 2.1, "split_between": [{"shift_eV": -0.287, "weight_percent": 11}, {"shift_eV": -0.008, "weight_percent": 77}]}, "gap_between_the_cell's_filled_and_empty_bands_at_the_k_points_run_eV": 2.947, "conduction_band_at_the_level_that_one_electron_for_each_dopant_would_reach": {"slope_over_the_undoped_band's": 0.81, "with_only_the_seven_nearest_put_down_to_the_array": 0.77, "with_the_array's_own_slowing": 0.62, "weight_kept_percent": 58, "on_the_dopant_percent": 34.0, "mostly_in_its_shell": "s", "on_the_replaced_atom_when_undoped_percent": 4.0}, "scattering_potential_for_electrons_eV_ang3": 130.0, "dopant's_own_levels": [{"shell": "s", "lies": "in the conduction band", "mean_eV": 4.6, "range_eV": [4.03, 4.9], "filled_percent": 0, "on_the_dopant_percent": 39}], "energies_looked_at_eV": [-1.1, 6.4]}, "agreement": "The methods agree on the number of free carriers. At the undoped lattice the gap narrows in HSE06, r²SCAN, TASK and LAK."}, "run_times": ["PBEsol relaxation of a doped cell in VASP, 12 runs (60 atoms): 207 to 583 s each on 8 vCPUs (AMD EPYC, Intel Xeon).", "r²SCAN relaxation of a doped cell in VASP, 3 runs (60 atoms): 1,371 to 1,548 s each on 32 vCPUs (Intel Xeon).", "r²SCAN relaxation of a doped cell in VASP, 2 runs (30 atoms): 898 to 1,496 s each on 16 vCPUs (AMD EPYC).", "r²SCAN stress of the doped cell in VASP (30 atoms): 688 s on 16 vCPUs (AMD EPYC).", "r²SCAN stress of the undoped cell in VASP (30 atoms): 1,010 s on 16 vCPUs (AMD EPYC).", "r²SCAN bands of the doped cell in VASP (30 atoms): 661 s on 16 vCPUs (Intel Xeon).", "r²SCAN bands of the undoped cell in VASP (30 atoms): 907 s on 16 vCPUs (AMD EPYC).", "TASK bands of the doped cell in VASP (30 atoms): 2,009 s on 16 vCPUs (Intel Xeon).", "TASK bands of the undoped cell in VASP (30 atoms): 1,101 s on 16 vCPUs (AMD EPYC).", "LAK bands of the doped cell in VASP (30 atoms): 615 s on 16 vCPUs (Intel Xeon).", "LAK bands of the undoped cell in VASP (30 atoms): 1,104 s on 16 vCPUs (AMD EPYC).", "HSE06 bands of the doped cell in VASP (30 atoms): 5,472 s on 32 vCPUs (AMD EPYC).", "HSE06 bands of the undoped cell in VASP (30 atoms): 2,550 s on 32 vCPUs (AMD EPYC)."]}